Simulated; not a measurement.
{"step": "CHCHC(CHC)CHC* → CCHCCHC* + C2H2*", "face": "Ni(111)", "about": "Part of a network of reactions for the thermal atomic layer deposition of Ni on itself. The slab was cut from the crystal at rev-vdW-DF2's lattice (a = 3.497 Å), and is 6.1 Å thick, with its lowest 50% of atoms held. It's a magnet in rev-vdW-DF2, with up to 0.7 μB on an atom, and the learned potentials that proposed its structures take no spin. In rev-vdW-DF2's tests of this slab with Cl, CO and an adatom, a finer k-mesh than the energies' moved an energy of adsorption by up to 0.01 eV (0.8%), a wider cell (where the site was the same) by 0.007 eV (0.4%), and more held layers by 0.01 eV (0.6%), where the percentages are of those energies' mean size. r²SCAN+rVV10 makes the clean slab a stronger magnet than rev-vdW-DF2 does (0.81 μB an atom against 0.65), and can stand apart on it: counted from CH₄ and H₂, it puts a C atom 0.48 eV higher, against at most 0.13 on the pure metals without spin.", "method": "Plane-wave PAW DFT in our DFT code. rev-vdW-DF2 made the structures and vibrations, from starts that learned potentials proposed, and r²SCAN+rVV10, optB88-vdW and RPBE are single points on those structures. optB88-vdW is close kin to rev-vdW-DF2, so their agreement shows little, and RPBE has no dispersion, so it binds large fragments too weakly. A star marks what is adsorbed. Each fragment is alone in its cell on a clean face, where a film that grows is crowded and rough. Energies are electronic, with no zero-point energy unless they say so. The slab is Ni64, with its lowest 32 atoms held, in a cell of 0.85 nm² by 22.5 Å, with a dipole correction. Its k-mesh is 2×2 shifted for structures and 3×3 shifted for energies, which are extrapolated from a Gaussian smearing of 0.2 eV. Each energy had a search for lower electronic states. rev-vdW-DF2's also tested for a magnet, and the other methods have spin only where it found one. Wavenumbers are with the slab held still, so by the reduced mass the stretch of a bond to one of its atoms is too low, by up to about half where that atom is much the lighter. Reactants and products are each at their lowest found, and apart, from runs that aren't among those timed here. Atoms count as bonded within 1.22 times the sum of their covalent radii plus 0.1 Å, and hollows of different stacking aren't told apart.", "search": "The learned potential PET-MAD began 18 scans and 40 guesses with the bonds half made, and refined the lowest, which it also tried at 24 other places. Another learned potential climbed from 32 copies of the lowest tops. DFT tried 3 of the lowest paths, and a lower one may exist. Moves between sites and conformers are taken to be faster than the step. One calculator jumped between all these structures, which is the likely cause of any warning on its trajectory's energy.", "known_errors": ["Against 15 barriers of small molecules on Ru, Rh, Ir and NiAl, derived from measurements (three are those of functionals that match molecular beams, one of them RPBE), the mean absolute error was 0.41 eV (46% of the mean size) in rev-vdW-DF2, 0.50 (55%) in r²SCAN+rVV10, 0.35 (39%) in optB88-vdW and 0.16 (18%) in RPBE. On average rev-vdW-DF2 put the 7 from the gas 0.56 eV (77%) too low, the 5 splittings on the surface 0.29 eV (31%) too low and the 3 recombinations 0.28 eV (22%) too high. In rev-vdW-DF2, 29 differences between them of over 0.2 eV (0.87 on average) were 58% off, and 86% had the right sign. So rev-vdW-DF2 missed our pass mark (0.2 eV and 25%, with differences under 50% off and 85% right in sign). RPBE met it. Trends between faces are barely tested. No measured case had a halogen, a precursor or a large ligand, or was on Mo or a silicide.", "A random 162 steps were searched again on PET-MAD alone, about three times as hard and from another seed. In rev-vdW-DF2 its top was over 0.1 eV lower (about 14% of a typical barrier) in 24, and that much higher in 11. Only 10 of the lower ones were converged saddles that lead to the products, and those were at most 0.5 eV lower.", "As a test of the program alone, VASP made r²SCAN+rVV10 single points on the same structures for 1099 steps of smaller fragments without spin. Its barriers differed from our DFT code's by a mean 0.004 eV (0.6% of their mean size), and by at most 0.03."], "outcome": "The top is a saddle that was converged on DFT's forces, with a negative curvature along its mode. DFT relaxations from its two sides gave the structures before and after it. Those could stop at 0.05 eV/Å, so either may be a shelf and no true minimum.", "top_above_the_reactants_eV": {"rev-vdW-DF2": 0.89, "r²SCAN+rVV10": 0.99, "optB88-vdW": 0.92, "RPBE": 0.9, "range": "0.10 eV, 11% of their mean size (0.10 eV without RPBE)"}, "reaction_energy_eV": {"rev-vdW-DF2": -0.04, "r²SCAN+rVV10": 0.04, "optB88-vdW": -0.01, "RPBE": -0.09, "range": "0.13 eV, of values near zero (0.08 eV without RPBE)", "signs": "differ"}, "rates": {"about": "By transition-state theory, at kT/h over the highest in free energy of the top and the two sides, with no tunnelling, diffusion or count of equivalent paths. Where two fragments meet, a constant is per site, and is to be multiplied by both coverages. The adsorbate's atoms vibrate harmonically on a rigid slab, with imaginary modes and those under 50 cm⁻¹ raised to that, which understates the entropy of what is loosely bound.", "°C": [200, 300, 400], "forward": {"rev-vdW-DF2_zero_point_change_to_the_top_eV": -0.06, "rev-vdW-DF2_prefactor_over_the_top_at_300_°C_per_s": "9.2e+12", "log10_rate_constant_per_s": {"rev-vdW-DF2": [4.0, 5.6, 6.8], "r²SCAN+rVV10": [3.0, 4.8, 6.0], "optB88-vdW": [3.7, 5.4, 6.6], "RPBE": [4.0, 5.6, 6.7], "range": [1.0, 0.8, 0.8], "range_without_RPBE": [1.0, 0.8, 0.8]}}, "backward": {"rev-vdW-DF2_zero_point_change_to_the_top_eV": 0.03, "rev-vdW-DF2_prefactor_over_the_top_at_300_°C_per_s": "3.3e+12", "log10_rate_constant_per_s": {"rev-vdW-DF2": [2.3, 4.1, 5.4], "r²SCAN+rVV10": [2.1, 3.9, 5.2], "optB88-vdW": [2.3, 4.1, 5.3], "RPBE": [1.7, 3.6, 4.9], "range": [0.6, 0.5, 0.5], "range_without_RPBE": [0.2, 0.2, 0.2]}}}, "in_rev-vdW-DF2": {"apart": {"CHCHC(CHC)CHC*": "C to 3 Ni (×3); C to 1 Ni (×4)", "C2H2*": "C to 3 Ni (×2)", "CCHCCHC*": "C to 3 Ni (×3); C to 1 Ni (×2)"}, "along_the_path": {"before": {"eV_against_the_top_on_the_structures_mesh": -0.81, "parting_C4–C8_Å": 1.44, "bonded": "C to 3 Ni (×3); C to 1 Ni (×4)"}, "top": {"eV_against_the_top_on_the_structures_mesh": 0.0, "parting_C4–C8_Å": 1.97, "bonded": "C to 3 Ni (×3); C to 1 Ni (×2); C to 2 Ni (×2)"}, "after": {"eV_against_the_top_on_the_structures_mesh": -0.34, "parting_C4–C8_Å": 2.67, "bonded": "C to 3 Ni (×4); C to 1 Ni (×2); C to 2 Ni"}}, "at_the_top": {"bonds_to_the_slab_Å": {"C1–Ni(s)": [1.82, 1.86, 1.92], "C2–Ni(s)": [2.1], "C4–Ni(s)": [1.95, 2.35, 2.35], "C5–Ni(s)": [2.04], "C7–Ni(s)": [1.83, 1.86, 1.91], "C8–Ni(s)": [1.91, 2.21], "C10–Ni(s)": [1.92, 1.93]}, "own_bonds_Å": {"C1–C2": 1.42, "C2–C4": 1.46, "C4–C5": 1.45, "C5–C7": 1.42, "C8–C10": 1.41}, "bader_charge_e": -1.39, "bader_charges_e": {"C1": -0.43, "C2": -0.07, "C4": -0.16, "C5": -0.07, "C7": -0.42, "C8": -0.21, "C10": -0.27}, "work_function_eV": {"clean": 5.33, "with_it": 4.49}, "d_band_centre_of_the_bonded_atoms_when_clean_eV": -1.46, "moment_of_the_cell_μB": {"clean": 41.45, "with_it": 37.51}, "largest_move_of_a_slab_atom_Å": 0.2, "wavenumbers_cm-1": "400i 196 230 285 352 401 410 423 442 470 501 511 515 564 593 638 711 778 795 831 974 1023 1100 1109 1150 1183 1187 1279 1304 2998 3004 3020 3023", "structure_Å": "C1 0.00 0.00 1.24; C2 -1.13 0.33 2.04; H3 -1.06 1.06 2.85; C4 -2.42 -0.21 1.66; C5 -3.65 0.50 1.98; H6 -3.63 1.31 2.72; C7 -4.82 0.16 1.25; C8 -2.81 -2.14 1.67; H9 -2.15 -2.50 2.47; C10 -4.19 -2.41 1.59; H11 -4.78 -2.81 2.42; Ni(s) 1.31 0.81 0.20; Ni(s) 0.13 -1.36 0.02; Ni(s) -1.16 0.93 0.04; Ni(s) -2.35 -1.28 0.03; Ni(s) -3.62 0.94 -0.01; Ni(s) -4.92 -1.35 0.17; Ni(s) -6.13 0.85 0.17; Ni(s) -3.59 -3.47 0.09"}}, "run_times": ["a search for a fragment's poses with the learned potential PET-MAD (75 atoms): 812 s on 16 vCPUs (Intel Xeon).", "a search for a step's saddles with the learned potential PET-MAD (75 atoms): 734 s on 16 vCPUs (AMD EPYC).", "rev-vdW-DF2 search for a saddle and its ends in our DFT code, with the learned potential PET-MAD choosing the steps, 2 runs (75 atoms): 985 to 2,871 s each on 16 vCPUs (Intel Xeon).", "rev-vdW-DF2 relaxation of a slab in our DFT code (64 atoms): 78 s on 16 vCPUs (AMD EPYC).", "rev-vdW-DF2 single point on a slab in our DFT code, with a search for lower electronic states, 3 runs (64 to 75 atoms): 145 to 554 s each on 16 vCPUs (AMD EPYC, Intel Xeon).", "r²SCAN+rVV10 single point on a slab in our DFT code, with a search for lower electronic states, 2 runs (64 to 75 atoms): 550 to 1,627 s each on 16 vCPUs (Intel Xeon).", "optB88-vdW single point on a slab in our DFT code, with a search for lower electronic states, 2 runs (64 to 75 atoms): 158 to 188 s each on 16 vCPUs (AMD EPYC).", "RPBE single point on a slab in our DFT code, with a search for lower electronic states, 2 runs (64 to 75 atoms): 151 to 316 s each on 16 vCPUs (AMD EPYC, Intel Xeon).", "searches for saddles and their ends with a learned potential, and not DFT (75 atoms): 13 s on one shared H100.", "rev-vdW-DF2 force constants of an adsorbate by finite differences in our DFT code, 2 runs (75 atoms): 586 to 837 s each on 16 vCPUs (AMD EPYC)."]}